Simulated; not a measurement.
{"formula": "Mg2ZnMoN4", "space_group": "I-42m", "property": "lattice thermal conductivity", "of": {"temperature_K": 600}, "method": {"name": "the phonons' Boltzmann equation with three-phonon, four-phonon and isotope scattering, and wave-like tunnelling between branches, on forces from r²SCAN", "program": "The DFT code, phono3py 4.13 and FourPhonon 1.3, with our own scripts for the force constants", "known_error": "In our test of r²SCAN near 300 K on 44 crystals that are bonded in three dimensions, it lay typically 13% above single crystals' measured values and 50% above polycrystals', and one in ten was off by a factor of 2."}, "notes": ["Mg and Zn are ordered here on sites with like surroundings, over which a real sample may mix them at random. The conductivity is the ordered model's. Scattering by disorder is left out, so the disordered alloy's may be several times lower, above all where it mixes unlike masses.", "The conductivity is a mean over directions, for the perfect lattice as it is at 0 K, whether or not that survives to this temperature.", "The force constants were fitted to the forces in 140 randomly displaced supercells, with Born charges found by perturbation theory with r²SCAN.", "The strongest bonds set the cubic forces' share, which says little of a loosely held atom.", "The carriers' medians are weighted by the heat that each mode carries, and that of the free path needn't be the product of the other two. These medians follow whichever modes still carry the heat, so more scattering can raise them.", "Branches are counted from the lowest at each wavevector.", "The phonons' mesh has 1,210 wavevectors, and a listed mode's share of the heat is that of all its equivalent wavevectors together. The modes nearest Γ also stand for the longer waves that the mesh misses, so their shares, and those of the lowest frequencies, depend on the mesh.", "Tunnelling between branches is in the conductivity, and is left out of the shares of the heat and of the medians.", "Wavevectors q are in the reciprocal axes of the conventional cell.", "The remaining notes are on the crystal's structure and ground state.", "The gap in r²SCAN is typically 20 to 30% too narrow, by our tests."], "values": {"conductivity_W_per_m_K": 12, "conductivity_by_axis_W_per_m_K": {"a": 14, "b": 14, "c": 9.7}, "isotopically_pure_conductivity_W_per_m_K": 13, "conductivity_in_100_nm_grains_W_per_m_K": 7.4, "conductivity_by_axis_within_one_100_nm_grain_W_per_m_K": {"a": 8.2, "b": 8.2, "c": 5.7}, "frequency_below_which_heat_is_carried_in_100_nm_grains_cm-1": {"50%": 96, "90%": 249}, "percent_of_heat_by_the_lowest_three_branches_in_100_nm_grains": 76, "lattice_thermal_diffusivity_mm2_per_s": 4.1, "isochoric_heat_capacity_MJ_per_m3_K": 3.0, "heat_carriers": {"median_free_path_nm": 59, "median_speed_km_per_s": 3.8, "median_lifetime_ps": 15, "percent_of_heat_capacity_that_carries_half_the_heat": 0.94}, "frequency_below_which_heat_is_carried_cm-1": {"50%": 77, "90%": 209}, "percent_of_heat_by_frequency_cm-1": {"0 to 50": 27, "50 to 100": 44, "100 to 150": 15, "150 to 200": 4, "200 to 250": 5, "250 to 300": 2, "over 300": 4}, "percent_of_heat_by_branch": {"1": 34, "2": 33, "3": 19, "4": 1, "5": 1, "6": 2, "7 to 24": 11}, "modes_that_carry_the_most_heat": [{"branch": 2, "at": "q = (1/11, 0, 0)", "equivalent_wavevectors": 4, "frequency_cm-1": 27, "speed_km_per_s": 4.2, "lifetime_ps": 140, "percent_of_heat": 5.2}, {"branch": 3, "at": "q = (1/11, 0, 0)", "equivalent_wavevectors": 4, "frequency_cm-1": 43, "speed_km_per_s": 6.5, "lifetime_ps": 41, "percent_of_heat": 3.5}, {"branch": 3, "at": "q = (1/11, 0, 1/5)", "equivalent_wavevectors": 8, "frequency_cm-1": 67, "speed_km_per_s": 6.7, "lifetime_ps": 20, "percent_of_heat": 3.3}, {"branch": 1, "at": "q = (1/11, 0, 0)", "equivalent_wavevectors": 4, "frequency_cm-1": 27, "speed_km_per_s": 4.1, "lifetime_ps": 88, "percent_of_heat": 3.0}, {"branch": 3, "at": "q = (0, 0, 1/5)", "equivalent_wavevectors": 2, "frequency_cm-1": 48, "speed_km_per_s": 6.5, "lifetime_ps": 49, "percent_of_heat": 2.4}, {"branch": 2, "at": "q = (2/11, 1/11, 1/5)", "equivalent_wavevectors": 16, "frequency_cm-1": 60, "speed_km_per_s": 3.8, "lifetime_ps": 27, "percent_of_heat": 2.1}, {"branch": 2, "at": "q = (1/11, 0, 1/5)", "equivalent_wavevectors": 8, "frequency_cm-1": 43, "speed_km_per_s": 4.4, "lifetime_ps": 29, "percent_of_heat": 2.1}, {"branch": 3, "at": "q = (1/11, 1/11, 0)", "equivalent_wavevectors": 4, "frequency_cm-1": 65, "speed_km_per_s": 6.9, "lifetime_ps": 22, "percent_of_heat": 1.8}], "heat_capacity_weighted_anharmonic_linewidth_percent_of_frequency": 2.8, "cubic_forces_at_classical_thermal_displacements_percent_of_harmonic": 21, "four_phonon_percent_of_heat_carrying_phonons_scattering": 9, "tunnelling_percent_of_conductivity": 3}, "structure": {"cell": {"a": 4.641, "c": 9.326}, "sites": [["Mg", "4d", 0, 0.5, 0.25], ["Zn", "2a", 0, 0, 0], ["Mo", "2b", 0, 0, 0.5], ["N", "8i", 0.2316, 0.2316, 0.3846]], "relaxed_in": "r²SCAN", "starting_structure": "a calculated one from the Alexandria database"}, "ground_state": {"method": "r²SCAN", "program": "dft", "energy_above_hull_meV_per_atom": 34, "magnetic_order": "none"}, "notes_on_the_results": {"notes": ["The conductivity would be 9% higher without four-phonon scattering, and unchanged in the relaxation-time approximation.", "Our own correction for the longest sound waves, which phono3py's mesh samples poorly, gives 12% of the conductivity.", "The grains' walls are taken to scatter every phonon. The conductivity in grains includes 0.37 W/(m K) of tunnelling, which was calculated again with the walls' scattering added to the modes' widths. The values by axis within one grain include tunnelling.", "Tunnelling isn't calculated again for the mean values without four-phonon scattering and with one isotope of each element, but is held at 0.37 W/(m K).", "By the fitted force constants, the lowest optical mode at Γ is 165 cm⁻¹, moving the atoms mostly along c, with 72% of its kinetic energy on Zn and 22% on Mo; and the lowest mode of the waves that double the cell, at the zone-boundary point q = (0, 0, 1), is 108 cm⁻¹, moving the atoms mostly perpendicular to c, with 56% of its kinetic energy on Zn, 29% on Mo and 12% on N. A mode can be low because its atoms are heavy, so these shares needn't show which atom is held most loosely.", "A separate calculation of its harmonic spectrum, by frozen waves, found no imaginary mode at its own wavevectors."]}, "run_times": {"this_property": ["Drawing of randomly displaced supercells: 1 s on 4 vCPUs (Intel Xeon).", "r²SCAN single point, 134 runs: from 8 s (24 atoms, 16 k-points) to 23 s (40 atoms, 12 k-points) on 4 vCPUs (AMD EPYC), summing to 34 min.", "r²SCAN single point, 10 runs: from 8 s (24 atoms, 48 k-points) to 16 s (40 atoms, 36 k-points) on 16 vCPUs (AMD EPYC), summing to 99 s.", "r²SCAN DFPT permittivity and Born charges with their ground state (8 atoms, 128 k-points, further k-points of its own for the field's response): 15 s on 4 vCPUs (AMD EPYC).", "phono3py and FourPhonon, phonon Boltzmann transport with three-phonon scattering and randomly sampled four-phonon processes, after a fit of force constants to given forces (8 atoms, 1,210 three-phonon q-points): 3.1 min on 16 vCPUs (AMD EPYC).", "Together these used 3.5 vCPU-hours."]}}